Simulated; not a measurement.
{"formula": "Cu2MgSnTe4", "space_group": "I-42m", "property": "surface energy and band edges", "of": {"face": "(1 0 1)", "terminations": ["half a plane of Mg, with Te at 0.60 Å beneath it as cut", "half a plane of Mg, with Te at 0.60 Å beneath it as cut"]}, "method": {"name": "r²SCAN+rVV10 on a slab, with HSE06 for the band edges that are marked so", "program": "dft", "known_error": "In our tests on ten faces, ionisation energies were on average 0.4 eV off in HSE06 and 0.8 in r²SCAN, and up to 1.1 and 1.7 too low (MgO), and seven faces' affinities 0.3 and 0.4 eV off on average, and up to 0.9 and 1.2; the surface energy is untested."}, "notes": ["The band edges are the crystal's own, and leave out the face's states in the gap, which either side may hold.", "The cut leaves half of one plane on each side, and a face that ends in a whole plane can have very different values.", "The cut breaks 4.7 Cu–Te (2.57 Å) and 4.7 Mg–Te (2.79 Å) bonds per nm², for the two new faces together.", "The slab's two sides end in the same planes, but their atoms may lie differently, so its energy and stress are their means, and any pair of numbers has one for each.", "The slab is bare and stoichiometric. A learned potential (PET-OMat) chose its cut and starting positions, from which r²SCAN+rVV10 relaxed it, with its middle held. A reconstruction may have been missed.", "The remaining notes are on the crystal's structure and ground state.", "The ground state's two gaps alone don't show whether spin–orbit coupling has inverted the bands.", "r²SCAN+rVV10 puts Cu's and Ag's filled d levels too high, so such a compound's gap is typically 0.6 to 1.1 eV too narrow, and can close.", "With spin–orbit coupling a gap in r²SCAN+rVV10 is usually too narrow, unless the bands are inverted, so it needn't be nearer the real one than the gap without."], "caution": "Some of these results are doubtful; see the notes after them.", "values": {"mean_surface_energy_J_per_m2": 0.52, "ionisation_energy_eV": [5.22, 5.21], "electron_affinity_eV": [4.82, 4.81], "ionisation_energy_hse06_eV": [5.64, 5.64], "electron_affinity_hse06_eV": [4.7, 4.71], "filled_surface_states_above_valence_top_eV": 0.22, "mean_tensile_surface_stress_averaged_over_directions_N_per_m": -0.1, "outer_atoms_move_out_from_slab_middle_A": [{"Mg": -2.41}, {"Mg": -2.47}]}, "structure": {"cell": {"a": 6.197, "c": 12.299}, "sites": [["Cu", "4d", 0, 0.5, 0.25], ["Mg", "2a", 0, 0, 0], ["Sn", "2b", 0, 0, 0.5], ["Te", "8i", 0.2497, 0.2497, 0.1405]], "relaxed_in": "r²SCAN+rVV10", "starting_structure": "a calculated one from the Open Quantum Materials Database", "slab": {"atoms": 64, "thickness_A": 22.1, "surface_cell": {"a": 7.55, "b": 11.57, "gamma": 102.3}}}, "ground_state": {"method": "r²SCAN+rVV10", "program": "dft", "energy_above_hull_meV_per_atom": 28, "magnetic_order": "none"}, "notes_on_the_results": {"notes": ["Relaxing forms new Cu–Mg bonds of 2.66 Å.", "It moves Mg atoms by up to 2.7 Å, so the values are of a face that has rearranged, and may no longer end as it was cut.", "The values leave out spin–orbit coupling, which takes the crystal's gap from 0.40 to 0.24 eV, and can move both band edges. If it inverts the bands, the real face may have states that cross the gap.", "Another cut of this face gives 0.56 J/m²."]}, "run_times": {"this_property": ["The learned potential PET-OMat, first guess at the structure, which DFT may not use (8 atoms): 7 s on 4 vCPUs (Intel Xeon).", "The learned potential PET-OMat, screening and relaxations of candidate slabs, 4 runs (at most 128 atoms): from 38 s (1 face) to 4.3 min (13 faces) on 16 vCPUs, summing to 7.2 min.", "r²SCAN+rVV10 relaxation in a fixed cell, 9 runs (cell with vacuum): from 29 s (32 atoms, 16 k-points, 2 steps) to 3.2 min (64 atoms, 8 k-points, 6 steps) on 16 vCPUs, summing to 12 min.", "r²SCAN+rVV10 single point, 10 runs: from 18 s (8 atoms, 128 k-points) to 6.6 min (48 atoms, 12 k-points, cell with vacuum) on 4 vCPUs, summing to 16 min.", "r²SCAN+rVV10 single point, 16 runs: from 27 s (32 atoms, 25 k-points, cell with vacuum) to 5.4 min (64 atoms, 40 k-points, cell with vacuum) on 16 vCPUs, summing to 29 min.", "r²SCAN+rVV10 single point with band energies, 3 runs (cell with vacuum): from 42 s (32 atoms, 25 k-points, bands at 16 k-points) to 5.0 min (64 atoms, 12 k-points, bands at 17 k-points) on 16 vCPUs (AMD EPYC), summing to 9.3 min.", "r²SCAN+rVV10 single point with band energies (8 atoms, 75 k-points, bands at 1 k-point): 9 s on 4 vCPUs (AMD EPYC).", "HSE06 single point with band energies (8 atoms, 75 k-points, bands at 2 k-points): 23 s on 16 vCPUs (AMD EPYC).", "HSE06 single point, 3 runs: from 37 s (8 atoms, 75 k-points) to 20 min (24 atoms, 9 k-points, cell with vacuum) on 16 vCPUs (AMD EPYC), summing to 29 min.", "HSE06 single point, 2 runs (48 atoms, 6 k-points, cell with vacuum): 69 min to 4.9 h each on 32 vCPUs (AMD EPYC).", "Together these used 217 vCPU-hours.", "These runs were for 5 cuts of its faces together."]}}